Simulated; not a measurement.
{"formula": "EuPtIn", "space_group": "Pnma", "property": "relaxed structure and formation energy", "method": {"name": "r²SCAN", "program": "our DFT code", "known_error": "On alloys and other crystals with few anions or none in our tests, it missed measured formation enthalpies by 0.05 eV per atom and volumes by 1.5% on average. Its competing phases and elements may have used any of our builds. Put on one zero, their energies agreed within 0.13 meV per atom in nine of ten, but about one magnetic run in fifty ended in another state."}, "notes": ["A learned potential took the relaxation's first steps, and DFT finished it. No distortion of lower symmetry was looked for, except any that an order of spins or orbitals brings, so the crystal may be unstable against one.", "The values with spin–orbit coupling rest on a further run, with no atom moved and the spins started along c. All the others leave it out. In our tests on six compounds, our DFT code and VASP differed by 0.01 eV per atom on average in the coupling's effect on the formation energy.", "The hull is built from a list of measured and predicted phases of these elements, in the same method. Most of those were relaxed by a learned potential and then loosely by DFT, which in a few left the potential's cell as it was.", "In our tests the cohesive energies of 22 transition metals missed by 0.4 eV per atom on average, and a compound carries its elements' errors in proportion.", "The states at the Fermi level are averaged over about 0.1 eV.", "The formation energy is relative to distorted bcc Eu (antiferromagnetic in r²SCAN), fcc Pt and tetragonal In.", "r²SCAN puts Eu's filled 4f levels too high, which narrows the gap of a compound of divalent Eu or closes it, and its volume can be 5% too small.", "r²SCAN can choose the wrong magnetic order in a metal."], "caution": "Some of these results are doubtful; see the notes after them.", "structure": {"cell": {"a": 7.395, "b": 4.48, "c": 8.457}, "sites": [["Eu", "4c", 0.0339, 0.25, 0.1788], ["Pt", "4c", 0.2683, 0.25, 0.878], ["In", "4c", 0.1461, 0.25, 0.5644]], "relaxed_in": "r²SCAN", "before_relaxation": {"source": "a calculated one from the Materials Project", "space_group": "Pnma", "cell": {"a": 7.432, "b": 4.483, "c": 8.47}, "sites": [["Eu", "4c", 0.0329, 0.25, 0.1788], ["Pt", "4c", 0.2696, 0.25, 0.8779], ["In", "4c", 0.1463, 0.25, 0.565]]}}, "values": {"formation_energy_eV_per_atom": -0.965, "energy_above_hull_meV_per_atom": 0, "cohesive_energy_eV_per_atom": 4.39, "band_gap_eV": 0.0, "states_at_fermi_level_per_eV_per_atom": 0.86, "unenhanced_sommerfeld_coefficient_mJ_per_K2_per_mol_of_atoms": 2.02, "density_g_per_cm3": 10.95, "volume_Å3_per_atom": 23.35, "magnetic_order": "antiferromagnetic", "kind_of_order_is_decided_in_this_method": false, "net_moment_μB_per_formula_unit": 0.0, "formation_energy_with_spin_orbit_eV_per_atom": -0.952, "band_gap_with_spin_orbit_eV": 0.0, "states_at_fermi_level_with_spin_orbit_per_eV_per_atom": 1.07, "dimensions_of_bonding": 3, "is_polar": false, "nearest_neighbours_Å": {"Pt–In": 2.8, "Eu–Pt": 3.08}, "neighbours": {"Eu": "5 Pt (1 at 3.08, 2 at 3.16 and 2 at 3.20 Å), 6 In at 3.36 to 3.53 Å and 4 Eu (2 at 3.80 and 2 at 3.89 Å)", "Pt": "4 In (1 at 2.80, 2 at 2.81 and 1 at 2.84 Å) and 5 Eu (1 at 3.08, 2 at 3.16 and 2 at 3.20 Å)", "In": "4 Pt (1 at 2.80, 2 at 2.81 and 1 at 2.84 Å), 2 In at 3.30 Å and 6 Eu at 3.36 to 3.53 Å [distorted cuboctahedron]"}, "lowest_mixture_of_other_formulas": [{"formula": "Eu2Pt2In", "space_group": "C2/c", "share_of_atoms": 0.556, "formation_energy_eV_per_atom": -1.001, "structure_is_from": "the Materials Project"}, {"formula": "EuPtIn2", "space_group": "Cmcm", "share_of_atoms": 0.444, "formation_energy_eV_per_atom": -0.832, "structure_is_by_analogy": true}], "energy_above_that_mixture_meV_per_atom": -40}, "measured": ["The measured magnetic order is antiferromagnetic (quoted by Gupta and Suresh, arXiv:1408.3238, 2014).", "A real order can be non-collinear, or repeat over a longer distance than any of the few arrangements that are calculated."], "repeats": [{"of": "relaxation and ground state", "report": ["It gave no result. It was stopped before it finished."], "run_times": {"this_calculation": ["The learned potential PET-OMat, finite-difference Hessian to precondition DFT's relaxation, 4 runs: from 10 s (12 atoms) to 15 s (24 atoms) on 4 vCPUs (AMD EPYC), summing to 47 s."]}}], "notes_on_the_results": {"notes": ["Another structure of this formula, one built by analogy with a form of LaPtIn, in space group P-62m, lies 5 meV per atom above the crystal, which counts as a tie, and has nearly the same volume.", "The relaxed crystal is itself among the listed phases, one from the Materials Project, and the Materials Project or the COD lists a sample in its space group.", "The magnetic order is undecided, since the lowest states are too close to rank with confidence.", "Spin–orbit coupling's change in the states at the Fermi level is so large that it may come from a sharp peak in the density of states, and is then unreliable."]}, "run_times": {"relaxation_and_ground_state": ["Our DFT code, r²SCAN single point (12 atoms, 45 k-points, spin-polarised): 21 s on 4 vCPUs (AMD EPYC).", "Our DFT code, r²SCAN single point, 14 runs (spin-polarised): from 10 s (12 atoms, 168 k-points, light settings) to 58 s (24 atoms, 160 k-points) on 16 vCPUs (AMD EPYC), summing to 6.8 min.", "Our DFT code, r²SCAN relaxation (12 atoms, 144 k-points, spin-polarised, 5 steps): 30 s on 16 vCPUs (AMD EPYC).", "Our DFT code, r²SCAN single point with band energies (24 atoms, 160 k-points, bands at 162 k-points, spin-polarised): 4.2 min on 16 vCPUs (AMD EPYC).", "Our DFT code, r²SCAN single point with density of states (24 atoms, 36 k-points, 288-point k-mesh for the density of states, spin-polarised): 68 s on 16 vCPUs (AMD EPYC).", "Our DFT code, r²SCAN+SOC single point with density of states (24 atoms, 36 k-points, 288-point k-mesh for the density of states): 40 min on 16 vCPUs (AMD EPYC).", "Together these used 14 vCPU-hours."]}}